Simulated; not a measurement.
{"formula": "PuMg2H7", "space_group": "P4_12_12", "property": "refractive index and optical absorption", "method": {"name": "r²SCAN by independent particles, moved to HSE06's gap, without excitons, local fields, phonons or spin–orbit coupling", "program": "dft", "known_error": "In our test on PbTe, whose gap spin–orbit coupling nearly closes, this method falsely made it a solar cell of 28% efficiency."}, "notes": ["Spin–orbit coupling, which is left out, splits a partly filled f shell, and may change the gap and this spectrum markedly.", "The onsets share the error of HSE06's gap. We have no test on such magnets, and in our tests on four magnetic dioxides of actinides HSE06 missed the measured gap by 0.3 eV on average.", "The remaining notes are on the crystal's structure and ground state.", "A partly filled 5f shell has several states in r²SCAN, and a calculation can end in one that is up to 0.1 eV per atom above the lowest, with another gap and another ranking of the magnetic orders.", "r²SCAN puts the filled 5f levels of plutonium too high and the empty ones too low, so the real gap may be much wider than r²SCAN's.", "With spin–orbit coupling a gap in r²SCAN is usually too narrow, so it needn't be nearer the real one than the gap without.", "r²SCAN can choose the wrong magnetic order, or give one to a crystal that really has none."], "caution": "Some of these results are doubtful; see the notes after them.", "structure": {"cell": {"a": 6.183, "c": 9.191}, "sites": [["Pu", "4a", 0.2345, 0.2345, 0], ["Mg", "8b", 0.03, 0.7402, 0.8998], ["H", "4a", 0.7475, 0.7475, 0], ["H", "8b", 0.0257, 0.9559, 0.3776], ["H", "8b", 0.0643, 0.4219, 0.8249], ["H", "8b", 0.161, 0.6896, 0.4987]], "relaxed_in": "r²SCAN", "starting_structure": "a guess, made by putting other elements into another crystal's structure, and relaxing or resizing it with learned potentials"}, "values": {"refractive_index_at_long_wavelengths": 2.39, "electronic_permittivity": 5.73, "refractive_index_at_589_nm": 2.87, "refractive_index_at_589_nm_by_polarisation": {"across c": 2.87, "along c": 2.86}, "birefringence_at_long_wavelengths": 0.034, "birefringence_at_589_nm": 0.013, "abbe_number": null, "onset_of_direct_absorption_at_1_per_μm_eV": 2.25, "onset_above_band_gap_eV": 0.0, "onset_of_direct_absorption_at_10_per_μm_eV": 2.35, "direct_absorption_at_589_nm_per_μm": 0, "efficiency_of_an_ideal_solar_cell_0.5_μm_thick_by_direct_absorption_percent": 17.5}, "ground_state": {"method": "r²SCAN", "program": "dft", "energy_above_hull_meV_per_atom": 13, "magnetic_order": "ferromagnetic"}, "notes_on_the_results": {"notes": ["Spin–orbit coupling takes much of r²SCAN's gap, so this spectrum, which lacks it, may be far from the real one.", "Every transition is moved up by 1.96 eV, which makes the least direct gap 2.25 eV, as in HSE06. That is also its band gap.", "The transition across r²SCAN's least direct gap, at Γ, is weak: its Kane energy 2|p|²/m is 0.03 eV, as a mean over polarisations (0.00 across c and 0.10 along c). No transition at that point up to 3.0 eV higher has a mean Kane energy of 1 eV. But absorption is strong just above that gap, so the transition across the least direct gap doesn't describe the edge.", "The polarisations' onsets lie close together: their spread, from where one reaches 1 per μm to where all do, is 0.07 eV.", "Up to 9 eV, the mean ε₂, smoothed by 0.1 eV, has peaks of 6.4 at 2.5 eV and 1.6 at 3.6 eV.", "The mean index doesn't rise from 656 nm to 486, where it is 2.67 and 2.66, so it has no Abbe number.", "Sunlight (AM1.5G) offers 9.7 mA/cm² above the band gap of 2.25 eV, of which a film 500 nm thick on a mirror, with no reflection at its front, absorbs 9.7. With only the radiative loss of a perfect absorber with that gap, a film's efficiency would be 17.5%. That is as uncertain as the absorption near the edge.", "The shift exceeds the gap that it corrects, so the strength of the absorption near the edge is uncertain. Where that absorption is strong, the index is uncertain too, even at long wavelengths. In a magnet one shift for all transitions is crude, and those within an ion's own shell, which colour many such crystals, are missing. With Pu, spin–orbit coupling could lower the edge by anything from almost nothing to about 1.2 eV, and no value from this spectrum is corrected for that. If p, d or f levels of Pu form a band edge, spin–orbit coupling mixes them, which can brighten a weak or forbidden transition, though not one that parity forbids. r²SCAN misplaces the f levels of Pu, so the transitions from or to them are unreliable.", "The remaining notes are on the crystal's structure and ground state.", "The ground state's moments on plutonium are the spins alone, without the orbital moments that spin–orbit coupling brings. The real moments on plutonium, and their order, may be quite different, or they may vanish."]}, "run_times": {"this_property": ["HSE06 single point, 2 runs (40 atoms, 32 k-points, spin-polarised): 7.6 to 11 min each on 16 vCPUs.", "PBEsol+U single point, 2 runs (40 atoms, 8 k-points, spin-polarised): 31 to 37 s each on 4 vCPUs (Intel Xeon).", "PBEsol+U search for the lowest filling of the orbitals (40 atoms, 8 k-points, spin-polarised, light settings): 3.8 min on 4 vCPUs (Intel Xeon).", "r²SCAN single point with independent-particle optics, 2 runs (40 atoms, 108 k-points, spin-polarised): 95 s (1 k-point for the optics, 92 empty bands) and 10 min (139 empty bands, k·p interpolation between the k-points) on 16 vCPUs (Intel Xeon).", "Together these used 8.5 vCPU-hours."]}}